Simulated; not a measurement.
{"formula": "C14H20N2O2S", "space_group": "P2_1", "property": "spin–orbit splittings at the band edges", "method": {"name": "r²SCAN with spin–orbit coupling", "program": "dft", "known_error": "In our tests on 11 semiconductors with no atom heavier than tellurium, r²SCAN's split-off energies were typically 5% under the measured ones (in Carrier and Wei, arXiv:cond-mat/0403409), while its gaps are usually too narrow, and its spin splittings have had only one test against measurement (Sakano et al., arXiv:1205.3005)."}, "notes": ["The bands, and so the gap, were made self-consistent with spin–orbit coupling, with no atom moved.", "Coordinates of k are in the reciprocal axes of the conventional cell.", "The remaining notes are on the crystal's structure and ground state.", "In a crystal of molecules, the gap in r²SCAN+rVV10 was typically 35 to 45% narrower than by G₀W₀ in our tests."], "values": {"r²SCAN_gap_without_the_coupling_eV": 4.06, "r²SCAN_gap_with_the_coupling_eV": 4.06, "valence_top_at": "zone-boundary point k = (0.5, 0, −0.5)", "conduction_bottom_at": "Γ", "valence_spin_splitting_meV": 0, "valence_spin_splitting_coefficient_α_eV_Å": "under 0.05", "conduction_spin_splitting_meV": 0, "conduction_spin_splitting_coefficient_α_eV_Å": "under 0.05"}, "structure": {"cell": {"a": 10.03, "b": 6, "c": 11.321, "beta": 109.71}, "sites": [["C", "2a", 0.016, 0, 0.3315], ["C", "2a", 0.035, 0.1151, 0.6363], ["C", "2a", 0.0808, 0.3312, 0.6728], ["C", "2a", 0.1095, 0.5708, 0.4059], ["C", "2a", 0.1524, 0.2977, 0.987], ["C", "2a", 0.1595, 0.9527, 0.3741], ["C", "2a", 0.1637, 0.3794, 0.1186], ["C", "2a", 0.2021, 0.0556, 0.0146], ["C", "2a", 0.2088, 0.7378, 0.4128], ["C", "2a", 0.2701, 0.4363, 0.9615], ["C", "2a", 0.3212, 0.3201, 0.1779], ["C", "2a", 0.3254, 0.0737, 0.142], ["C", "2a", 0.3646, 0.6924, 0.4646], ["C", "2a", 0.3833, 0.4652, 0.0966], ["H", "2a", 0.022, 0.6675, 0.6958], ["H", "2a", 0.0497, 0.3152, 0.9133], ["H", "2a", 0.1111, -0.0143, 0.6374], ["H", "2a", 0.0949, 0.2864, 0.1581], ["H", "2a", 0.1156, 0.9545, 0.0238], ["H", "2a", 0.1468, 0.4049, 0.4386], ["H", "2a", 0.143, 0.5576, 0.1234], ["H", "2a", 0.2354, 0.0853, 0.3811], ["H", "2a", 0.2287, 0.5998, 0.9244], ["H", "2a", 0.2339, 0.9813, 0.9402], ["H", "2a", 0.3079, 0.9645, 0.2124], ["H", "2a", 0.3711, 0.1767, 0.8884], ["H", "2a", 0.37, 0.3546, 0.278], ["H", "2a", 0.386, 0.5218, 0.4988], ["H", "2a", 0.3801, 0.6385, 0.1259], ["H", "2a", 0.4159, 0.7222, 0.3946], ["H", "2a", 0.4141, 0.8045, 0.5433], ["H", "2a", 0.4277, 0.0285, 0.1345], ["H", "2a", 0.4134, 0.8709, 0.809], ["H", "2a", 0.4686, 0.7887, 0.9532], ["O", "2a", 0.2696, 0.6354, 0.7098], ["O", "2a", 0.3338, 0.2512, 0.6632], ["N", "2a", 0.3297, 0.3384, 0.8725], ["N", "2a", 0.4718, 0.9197, 0.8974], ["S", "2a", 0.2631, 0.3969, 0.7245]], "relaxed_in": "r²SCAN+rVV10", "starting_structure": "a measured one from the Crystallography Open Database"}, "ground_state": {"method": "r²SCAN+rVV10", "program": "dft", "energy_above_hull_meV_per_atom": 162, "magnetic_order": "none"}, "notes_on_the_results": {"notes": ["Without the coupling, neither edge is a threefold level that lies clear of the other bands, so no split-off energy is given.", "Spins at the valence edge: the band's two branches lie within 1 meV of each other. Near the zone-boundary point k = (0.5, 0, −0.5) they have no splitting that is linear in k, or one with a coefficient under 0.05 eV Å.", "Spins at the conduction edge: the band's two branches lie within 1 meV of each other. Near Γ they have no splitting that is linear in k, or one with a coefficient under 0.05 eV Å."]}, "run_times": {"this_property": ["r²SCAN single point, 2 runs (78 atoms): 14 s (16 k-points) and 37 s (60 k-points) on 16 vCPUs (Intel Xeon).", "r²SCAN single point with band energies, 2 runs (78 atoms, 16 k-points): 25 s (bands at 55 k-points) and 31 s (bands at 29 k-points) on 16 vCPUs.", "r²SCAN+SOC single point with band energies (78 atoms, 16 k-points, with a search for the band edges over many further k-points): 4.2 min on 16 vCPUs (Intel Xeon).", "Together these used 96 vCPU-minutes."]}}